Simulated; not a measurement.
{"formula": "W2O2(PO4)(P2O7)", "space_group": "P-1", "property": "band gap", "method": {"name": "HSE06, without phonons or spin–orbit coupling", "program": "dft", "known_error": "In our one test on a magnet of a 4d or 5d metal HSE06's gap was about 2 eV wider than the measured one, and in 44 magnetic insulators of 3d metals it missed by 0.7 eV on average."}, "notes": ["The least direct gap is taken within one spin.", "HSE06's band edges were sought on its k-mesh, at points where the ground state's bands lie at or near their edges, and where its own levels pointed to a narrower gap. So a place that symmetry doesn't fix is usually taken from those bands, and is only rough.", "Spin–orbit coupling, which is left out, may change this gap.", "An atomic sphere holds only a third to three quarters of a 4d or 5d ion's spin.", "Coordinates of k are in the reciprocal axes of the conventional cell.", "The remaining notes are on the crystal's structure and ground state.", "The gap in r²SCAN+U may be too narrow, but a U on Mo or W can also open a gap in a crystal that is really a metal.", "The magnetic orders were compared without spin–orbit coupling, which is strong on W, and can change which is lowest.", "r²SCAN+U can choose the wrong magnetic order, or give one to a crystal that really has none.", "A U can give moments to a compound with one d electron that really has none, as it does the metal SrVO₃, and VO₂, whose ions really pair."], "caution": "Some of these results are doubtful; see the notes after them.", "structure": {"cell": {"a": 6.348, "b": 7.489, "c": 11.429, "alpha": 77.28, "beta": 86.43, "gamma": 78.12}, "sites": [["W", "2i", 0.1949, 0.2021, 0.1005], ["W", "2i", 0.2477, 0.1957, 0.5973], ["P", "2i", 0.1161, 0.4576, 0.3212], ["P", "2i", 0.2577, 0.7861, 0.3327], ["P", "2i", 0.2719, 0.9473, 0.8857], ["O", "2i", 0.0723, 0.7913, 0.4232], ["O", "2i", 0.1059, 0.8214, 0.8909], ["O", "2i", 0.1115, 0.4615, 0.6497], ["O", "2i", 0.1335, 0.3512, 0.2184], ["O", "2i", 0.179, 0.3752, 0.9769], ["O", "2i", 0.2337, 0.1154, 0.7842], ["O", "2i", 0.2476, 0.334, 0.425], ["O", "2i", 0.2398, 0.6232, 0.2641], ["O", "2i", 0.2407, 0.9648, 0.2399], ["O", "2i", 0.2553, 0.0066, 0.0074], ["O", "2i", 0.3265, 0.9718, 0.5847], ["O", "2i", 0.4716, 0.7254, 0.3944], ["O", "2i", 0.4953, 0.8209, 0.8809]], "relaxed_in": "r²SCAN+U (U = 3 eV on W)", "starting_structure": "a calculated one from the Materials Project"}, "values": {"band_gap_eV": 0.97, "gap_type": "indirect", "valence_top_at": "zone-boundary point k = (0, 0.5, 0.5)", "conduction_bottom_at": "near k = (0.22, 0.1, 0.41)", "least_direct_gap_eV": 1.0, "least_direct_gap_at": "near k = (0.04, 0.24, 0.32)", "band_gap_with_spin_orbit_eV": null, "sizes_of_the_largest_moments_within_atomic_spheres_μB": {"W": 0.33}}, "ground_state": {"method": "r²SCAN+U", "program": "dft", "energy_above_hull_meV_per_atom": 6, "band_gap_eV": 1.22, "band_gap_with_spin_orbit_eV": 1.18, "magnetic_order": "ferromagnetic", "kind_of_order_is_decided_in_this_method": false}, "notes_on_the_results": {"notes": ["Both edges belong to the majority spin.", "HSE06 can hold up moments and open a false gap in a compound of a 4d or 5d metal that is really a metal, as many ruthenates and molybdates are.", "HSE06 with spin–orbit coupling isn't set up here for magnets. The change that the coupling makes in r²SCAN+U would leave a gap of 0.94 eV, but what it does to this partly filled shell there needn't hold in HSE06.", "The remaining notes are on the crystal's structure and ground state.", "The magnetic order is undecided, since the lowest states are too close to rank with confidence."]}, "run_times": {"this_property": ["HSE06 single point with band energies, 2 runs (36 atoms, 18 k-points, bands at 10 k-points, spin-polarised): 39 to 98 s each on 32 vCPUs.", "PBEsol+U single point, 2 runs (36 atoms, 6 k-points, spin-polarised): 9 to 20 s each on 4 vCPUs (AMD EPYC).", "PBEsol+U search for the lowest filling of the orbitals (36 atoms, 6 k-points, spin-polarised, light settings): 56 s on 4 vCPUs (AMD EPYC).", "Together these used 79 vCPU-minutes."]}}